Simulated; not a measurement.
{"formula": "TbPO4", "space_group": "I4_1/amd", "property": "point defect", "of": {"defect": "Mn on Tb's site"}, "method": {"name": "HSE06 supercell at one k-point, with the atoms held where r²SCAN left them after a search in PBEsol, and corrected for its size", "program": "VASP 6.6.1, with our DFT code for the band gap and the permittivities, and pydefect 0.10.1 for the correction", "known_error": "Twelve levels of V to Ni in five semiconductors, none an oxide or halide, lay 0.2 eV too near the valence band on average and up to 0.75."}, "notes": ["Charges from +4 to −4 were calculated, in a supercell of 72 atoms whose images lie 9.8 Å apart. There, at one mean-value k-point, away from Γ, VASP relaxed 58 defect structures with PBEsol, and then, with r²SCAN, the best at each charge that the defect held. A relaxation stops, often at its first step in the second functional, once it is predicted to gain under 4 meV more in the first or 8 meV in the second, and that gain is counted. One that runs out of steps may have up to 50 meV left. The size correction (after Kumagai and Oba) uses a static permittivity of 8.1 to 9.1 by axis.", "Only the nearest neighbours are listed, so longer bonds may be left out.", "The remaining notes are on the crystal's structure and ground state.", "Tb is calculated as trivalent, with its 4f electrons held in the core, so their moment and levels are left out. Its PAW file is pslibrary's, regenerated with an added f projector that was set by agreement with VASP.", "Tb's filled 4f level can really lie above the anions' bands, and narrow the gap greatly.", "The gap in r²SCAN is usually too narrow, unless a real 4f level lies inside it."], "caution": "Some of these results are doubtful; see the notes after them.", "structure": {"origin_choice": 2, "cell": {"a": 6.925, "c": 6.044}, "sites": [["Tb", "4a", 0, 0.75, 0.125], ["P", "4b", 0, 0.25, 0.375], ["O", "16h", 0, 0.0757, 0.2164]], "relaxed_in": "r²SCAN", "starting_structure": "a measured one from the Crystallography Open Database"}, "values": {"host_band_gap_eV": 7.88, "stable_charges": [1, 0, -1, -4], "transition_levels": [{"charges": "+1/0", "above_valence_band_eV": 0.06, "below_conduction_band_eV": 7.82}, {"charges": "0/-1", "above_valence_band_eV": 1.21, "below_conduction_band_eV": 6.67}, {"charges": "-1/-4", "above_valence_band_eV": 7.67, "below_conduction_band_eV": 0.21}]}, "ground_state": {"method": "r²SCAN", "program": "our DFT code", "energy_above_hull_meV_per_atom": 0, "magnetic_order_without_4f_moments": "none"}, "notes_on_the_results": {"notes": ["VASP then ran HSE06 on seven of the defect's structures and on the perfect cell, with the atoms held. Those are the states that were stable in r²SCAN or might become so, with any other spin that lay lowest in PBEsol but that neither of the two could hold, and the hybrid hasn't tested any other charge. The valence-band top is the perfect cell's highest level, moved by r²SCAN's step from its k-point to the true top, and the gap of 7.9 eV is HSE06's by our DFT code. The 4f electrons of Tb are held in the core, so any band edge, level or trapping that they would bring is left out.", "As the Fermi level rises through the gap, the defect's charge goes from +1 to 0, then −1, then −4. (+1/0) lies 0.06 eV above the valence-band top and 7.82 eV below the conduction-band bottom. (0/−1) lies 1.21 eV above the valence-band top and 6.67 eV below the conduction-band bottom. (−1/−4) lies 7.67 eV above the valence-band top and 0.21 eV below the conduction-band bottom. It takes more than one electron at once (negative U), and there the charge −2 lies 0.42 eV higher and −3 lies 1.42 eV higher.", "Counting from the valence-band top, the study from r²SCAN's energies, in the same gap, has (+1/0) at 0.73 eV; (0/−1) at 1.68 eV; (−1/−4) at 7.56 eV.", "At a charge of +1, with three unpaired electrons and 85% of the atoms' spin on one Mn, it has 5 O at 1.89 to 2.04 Å, where Tb had 8 O at 2.32 to 2.39 Å (of which 3 O are now 2.63 to 2.82 Å away), and lies 0.5 Å off the site. At a charge of 0, with four unpaired electrons and 94% of the atoms' spin on one Mn, it has 5 O at 2.00 to 2.15 Å, where Tb had 8 O at 2.32 to 2.39 Å (of which 3 O are now 2.58 to 2.68 Å away), and lies 0.3 Å off the site. At a charge of −1, with five unpaired electrons and 97% of the atoms' spin on one Mn, it has 8 O at 2.27 to 2.42 Å, where Tb had 8 O at 2.32 to 2.39 Å. At a charge of −4, with four unpaired electrons and 93% of the atoms' spin on one Mn, it has 3 O at 2.06 to 2.11 Å and 1 P at 2.28 Å, where Tb had 8 O at 2.32 to 2.39 Å (of which 5 O are now 2.87 to 3.65 Å away), and lies 1.4 Å off the site, and one O atom has moved 1.9 Å off its site.", "Where Mn has a partly filled d or f shell, its levels are less sure, since its structures and spins come from semilocal functionals, and a hybrid too can misplace such a shell. That near the conduction-band bottom, and at so high a charge, (−1/−4) may not lie in the gap at all, given the error of the correction for the cell's size.", "These further numbers aren't settled. A state at a charge of +2 isn't counted, since a carrier is held only weakly or loosely, and a distortion that wasn't calculated might trap it. If it is counted, then by HSE06's own states, at +2, +1, 0, −1, −2, −3 and −4, the uncounted state at a charge of +2 misses being stable by 0.29 eV. The energy of so spread a hole depends on the cell. At its one k-point, the perfect crystal's highest filled level lies 0.12 eV below the valence-band top, and the hole gains up to 0.15 eV by exchange with itself.", "The level (+1/0) lies so near the valence-band top that the charge +1 may not be stable. In the study in r²SCAN, the last electron at a charge of −4 is bound hardly more deeply, if at all, than one that traps itself in the perfect crystal, which gains 0.48 eV with its self-interaction avoided. So it may belong or pass to the host, and that charge may not be stable. HSE06 often makes so wide a gap too narrow, by a few tenths of an eV or, in the widest, by over 2 eV, so levels may lie further from one edge or both than is given, and one just inside the true gap may be missed.", "The remaining notes are on the crystal's structure and ground state.", "Only estimates put some other structures of this formula higher, so one may still be lower. They rest partly on a stored DFT result in VASP's r²SCAN, shifted by a fit to the scale of our DFT code's r²SCAN, and partly on a structure that a learned potential relaxed, and DFT didn't."]}, "run_times": {"this_property": ["Our DFT code, r²SCAN single point (12 atoms, 4×4×4 k-mesh): 8 s on 4 vCPUs (Intel Xeon).", "Our DFT code, HSE06 single point with band energies (12 atoms, 32 k-points, bands at 2 k-points): 18 s on 16 vCPUs (Intel Xeon).", "Our DFT code, r²SCAN single point with band energies (12 atoms, 5×5×5 k-mesh, bands at 4 k-points): 9 s on 4 vCPUs (Intel Xeon).", "Our DFT code, r²SCAN DFPT Γ-point phonons, permittivity and Born charges with their ground state (12 atoms, 4×4×4 k-mesh): 43 s on 16 vCPUs (AMD EPYC).", "pydefect, finite-size charge corrections, 66 runs: 2 to 3 s each on 4 vCPUs, summing to 2.5 min.", "Its runs, timed or not, include those on the perfect crystal, and the semilocal search for the defect's structures."]}}